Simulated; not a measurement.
{"formula": "La2ZnHfO6", "space_group": "R-3", "property": "orbital make-up of the electronic states", "method": {"name": "r²SCAN, with Löwdin's projections of the states", "program": "our DFT code", "known_error": "In our tests on 61 crystals, our DFT code and VASP agreed within 0.05 eV on a centre and 1 point on a share nine times in ten, but another choice of orbitals often changes a share by 10 to 60% of itself, and typically moves a centre by 0.1 eV, or by 0.3 for an early metal's d and 0.7 for a metal's p."}, "notes": ["Our DFT code projects the states on free atoms' orbitals, made orthogonal by Löwdin's method, and our own script averages over energy, so counts and shares are approximate.", "A shell's centre is the mean energy of the middle 80% of its filled states, over all its element's atoms, and its marks are the means around their 10% and 90% points. Its count includes its share of the bonds, so a formally empty shell has one too.", "What a shell has below the lowest energy that is counted, as in the 2s bands of N, O and F, is left out, so its count can be short.", "In our tests against measurement (in arXiv:1505.05245 and arXiv:2007.11150), r²SCAN put the d states of Zn and Cd 1.6 to 3.2 eV too high.", "Energies are from the valence-band top, and states are counted down to −12 eV, or −17 for Zn 3d. A shell may have gaps between its marks, so its centre is a mean and needn't be a level. Weight in a distant band can pull a mark far out, and the centre too.", "The shares of the highest filled and the lowest empty state are means over any states that are degenerate with them. Those within 0.3 eV can differ, since a flatter band nearby can outweigh that state.", "The rest of the states lies in shells that aren't named, such as most elements' outer s, or in no orbital, as between the atoms. Most metals' empty p shells aren't projected on, so their neighbours' counts and shares take in part of that weight.", "The d shell of La is wide enough to take in part of the neighbours' states, so its weight in the filled states can be too high.", "The f shell of La is empty in the free atom, so its count is mixed in from other states, and its weight in the filled states depends much on the projection.", "r²SCAN puts the empty f levels of La too low, so their share of the lowest empty states can be too high.", "These states are calculated without spin–orbit coupling, which would split Hf 5d.", "The remaining notes are on the crystal's structure and ground state.", "The gap in r²SCAN is typically 20 to 30% too narrow, by our tests."], "values": {"filled_shells": {"La 5d": {"electrons_per_atom": 1.2, "centre_eV": -2.69, "lower_mark_eV": -4.4, "upper_mark_eV": -1.2}, "La 4f": {"electrons_per_atom": 0.2, "centre_eV": -1.82, "lower_mark_eV": -3.6, "upper_mark_eV": -0.8}, "Zn 3d": {"electrons_per_atom": 9.9, "centre_eV": -4.09, "lower_mark_eV": -4.9, "upper_mark_eV": -1.6}, "Hf 5d": {"electrons_per_atom": 1.7, "centre_eV": -3.11, "lower_mark_eV": -4.7, "upper_mark_eV": -1.7}, "O 2p": {"electrons_per_atom": 4.9, "centre_eV": -2.17, "lower_mark_eV": -4.3, "upper_mark_eV": -0.7}}, "shares_within_0.3_eV_of_the_valence_band_top_percent": {"O 2p": 78, "Zn 3d": 16, "La 5d": 1, "La 4f": 1, "Hf 5d": 1, "the rest": 3}, "shares_within_0.3_eV_of_the_conduction_band_bottom_percent": {"La 4f": 72, "La 5d": 11, "Hf 5d": 11, "O 2p": 3, "the rest": 2}, "shares_of_the_highest_filled_state_percent": {"O 2p": 79, "Zn 3d": 16, "La 5d": 1, "La 4f": 1, "the rest": 3}, "shares_of_the_lowest_empty_state_percent": {"La 4f": 57, "La 5d": 20, "Hf 5d": 17, "O 2p": 3, "the rest": 2}}, "structure": {"cell": {"a": 5.762, "c": 13.77}, "sites": [["La", "6c", 0, 0, 0.2475], ["Zn", "3a", 0, 0, 0], ["Hf", "3b", 0, 0, 0.5], ["O", "18f", 0.0039, 0.4127, 0.2495]], "relaxed_in": "r²SCAN", "starting_structure": "a calculated one from the Alexandria database"}, "ground_state": {"method": "r²SCAN", "program": "our DFT code", "energy_above_hull_meV_per_atom": 50, "magnetic_order": "none"}, "run_times": {"this_property": ["Our DFT code, r²SCAN single point with density of states (10 atoms, 6×6×6 k-mesh, 12×12×12 k-mesh for the density of states): 18 s on 16 vCPUs (AMD EPYC)."]}}